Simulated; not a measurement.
{"formula": "TaI2Cl2", "space_group": "Immm", "property": "point defect", "of": {"defect": "O on Cl's site"}, "method": {"name": "HSE06 supercell at one k-point, with the atoms held where r²SCAN+rVV10 left them after a search in PBEsol, and corrected for its size", "program": "VASP 6.6.1, with our DFT code for the band gap and the permittivities, and pydefect 0.10.1 for the correction"}, "notes": ["Charges from +1 to −1 were calculated, in a supercell of 50 atoms whose images lie 11.1 Å apart. There, at one mean-value k-point, away from Γ, VASP relaxed nine defect structures with PBEsol, and then, with r²SCAN+rVV10, the best at each charge that the defect held. A relaxation stops, often at its first step in the second functional, once it is predicted to gain under 4 meV more in the first or 8 meV in the second, and that gain is counted. One that runs out of steps may have up to 50 meV left. The size correction (after Kumagai and Oba) uses a static permittivity of 5.5 to 11.0 by axis.", "Only the nearest neighbours are listed, so longer bonds may be left out.", "The remaining notes are on the crystal's structure and ground state.", "The gap of a halide in r²SCAN+rVV10 is typically 25 to 35% too narrow, by our tests."], "caution": "Some of these results are doubtful; see the notes after them.", "structure": {"cell": {"a": 7.503, "b": 8.182, "c": 9.816}, "sites": [["Ta", "4e", 0.208, 0, 0], ["I", "4i", 0, 0, 0.231], ["I", "4j", 0.5, 0, 0.1936], ["Cl", "8n", 0.23, 0.2826, 0]], "relaxed_in": "r²SCAN+rVV10", "starting_structure": "a calculated one from the Materials Project"}, "values": {"host_band_gap_eV": 2.0, "stable_charges": [1, 0, -1], "transition_levels": [{"charges": "+1/0", "above_valence_band_eV": 0.42, "below_conduction_band_eV": 1.58}, {"charges": "0/-1", "above_valence_band_eV": 1.16, "below_conduction_band_eV": 0.84}]}, "ground_state": {"method": "r²SCAN+rVV10", "program": "our DFT code", "energy_above_hull_meV_per_atom": 0, "magnetic_order": "none"}, "notes_on_the_results": {"notes": ["VASP then ran HSE06 on three of the defect's structures and on the perfect cell, with the atoms held. Those are the states that were stable in r²SCAN or might become so, and the hybrid hasn't tested any other charge. The valence-band top is the perfect cell's highest level, moved by r²SCAN's step from its k-point to the true top, and the gap of 2.0 eV is HSE06's by our DFT code. These values leave out spin–orbit coupling, which narrows the ground state's gap by 0.06 eV.", "As the Fermi level rises through the gap, the defect's charge goes from +1 to 0, then −1. (+1/0) lies 0.42 eV above the valence-band top and 1.58 eV below the conduction-band bottom. (0/−1) lies 1.16 eV above the valence-band top and 0.84 eV below the conduction-band bottom.", "Counting from the valence-band top, the study from r²SCAN+rVV10's energies, in the same gap, has (+1/0) at 0.54 eV; (0/−1) at 1.17 eV.", "At a charge of −1, it has 1 Ta at 1.75 Å, where Cl had 1 Ta at 2.32 Å, and lies 0.4 Å off the site. At a charge of 0, with one unpaired electron and 86% of the atoms' spin on two Ta, it has 1 Ta at 1.75 Å, where Cl had 1 Ta at 2.32 Å, and lies 0.4 Å off the site. At a charge of +1, it has 1 Ta at 1.74 Å, where Cl had 1 Ta at 2.32 Å, and lies 0.5 Å off the site.", "At a charge of 0, HSE06 leaves a force of 1.1 eV/Å, net of any in the perfect cell, on an atom, so that state might gain up to some tenths of an eV by relaxing."], "on_the_method": {"known_error": "Only two deep acceptors' levels were checked, which were 0.06 and 0.13 eV deeper than measured."}}, "run_times": {"this_property": ["Our DFT code, r²SCAN single point, 2 runs (10 atoms): 8 s (3×3×3 k-mesh) and 13 s (5×5×5 k-mesh) on 4 vCPUs (AMD EPYC).", "Our DFT code, r²SCAN single point with band energies, 2 runs (10 atoms, 3×3×3 k-mesh): 11 s (bands at 24 k-points) and 18 s (bands at 55 k-points) on 4 vCPUs (AMD EPYC).", "Our DFT code, HSE06 single point with band energies (10 atoms, 4×4×4 k-mesh, bands at 2 k-points): 2.2 min on 16 vCPUs (Intel Xeon).", "Our DFT code, r²SCAN single point with band energies (10 atoms, 4×4×4 k-mesh, bands at 4 k-points): 17 s on 4 vCPUs (Intel Xeon).", "Our DFT code, r²SCAN DFPT Γ-point phonons, permittivity and Born charges with their ground state (10 atoms, 96 k-points, further k-points of its own for the field's response): 70 s on 16 vCPUs (Intel Xeon).", "pydefect, finite-size charge corrections, 10 runs: 2 to 3 s each on 4 vCPUs (AMD EPYC), summing to 23 s.", "Its runs, timed or not, include those on the perfect crystal, and the semilocal search for the defect's structures."]}}